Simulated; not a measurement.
{"series": "A free film of polar orthorhombic (Pca2₁) ZrO2 with (011) faces, 12 layers of cations thick, at its crystal's own lattice", "what_changes": "what cancels the polarisation's bound charge", "about": "These values are gathered from the members' own records, and the series may have further members that aren't given here. A pair of members is compared in the methods that have both. The methods disagree on it if two put it in opposite orders, each by more than any stated margin, and it's otherwise too close to tell if one is within that margin. Signs are counted likewise. A percentage is null where the mean size is within the margin. Agreement between methods doesn't show that they're right.", "quantities": [{"quantity": "the film's gap, in eV", "methods_and_checks": [{"for": ["nothing"], "about": "Single points, in VASP unless another code is named, on r²SCAN+rVV10 structures that the learned potential PET-MAD searched, at 0 K with static nuclei. One-shot HSE06 is HSE06's energy and levels on r²SCAN+rVV10's orbitals, without self-consistency. The crystals' ionisation energies in HSE06, one-shot or self-consistent, against 9 from photoemission on oxides and GaN: 7% off on average (our mark is 10%), and 3 are too large in size; the changes between them are 71% off (mark 50%), and 24 of 27 go the right way. This missed our marks. A search with twice the effort, from another seed, found a lower form, by over 0.02 J/m², in 0 of 40 bare films that keep their phase. The largest gain was 0.00 J/m², or 0% of their mean surface energy. The records give the forms so found, but a film with no such start may have missed as much. One-shot gaps are wider than self-consistent ones by 10% in TiO2, 32% in CeO2, and within 5% of them in our other compounds that had both."}, {"for": ["1 × (F⁻ added on the polarisation's positive face and O replaced by F on its negative one)"], "about": "Single points, in VASP unless another code is named, on r²SCAN+rVV10 structures that the learned potential PET-MAD searched, at 0 K with static nuclei. One-shot HSE06 is HSE06's energy and levels on r²SCAN+rVV10's orbitals, without self-consistency. The crystals' ionisation energies in HSE06, one-shot or self-consistent, against 9 from photoemission on oxides and GaN: 7% off on average (our mark is 10%), and 3 are too large in size; the changes between them are 71% off (mark 50%), and 24 of 27 go the right way. This missed our marks. A search with twice the effort, from another seed, found a lower form, by over 0.02 J/m², in 3 of 34 films with an ending or moved ions that keep their phase. The largest gain was 0.09 J/m², or 8% of their mean surface energy. The records give the forms so found, but a film with no such start may have missed as much. One-shot gaps are wider than self-consistent ones by 10% in TiO2, 32% in CeO2, and within 5% of them in our other compounds that had both."}, {"for": ["1 × (OH⁻ added on the polarisation's positive face and H⁺ added on its negative one)"], "about": "Single points, in VASP unless another code is named, on r²SCAN+rVV10 structures that the learned potential PET-MAD searched, at 0 K with static nuclei. One-shot HSE06 is HSE06's energy and levels on r²SCAN+rVV10's orbitals, without self-consistency. The crystals' ionisation energies in HSE06, one-shot or self-consistent, against 9 from photoemission on oxides and GaN: 7% off on average (our mark is 10%), and 3 are too large in size; the changes between them are 71% off (mark 50%), and 24 of 27 go the right way. This missed our marks. A search with twice the effort, from another seed, found a lower form, by over 0.02 J/m², in 3 of 34 films with an ending or moved ions that keep their phase. The largest gain was 0.09 J/m², or 8% of their mean surface energy. The records give the forms so found, but a film with no such start may have missed as much. With hydrogen on the faces, the levels depend on which of several nearly tied arrangements is lowest. In 33 of our first 94 watered films with several forms, those within 0.1 eV of each other differed by over 0.5 eV in the vacuum's step, and by up to 1.9 eV, or 30% of an ionisation energy. One-shot gaps are wider than self-consistent ones by 10% in TiO2, 32% in CeO2, and within 5% of them in our other compounds that had both."}], "members": [{"member": "nothing", "note": "A film that we count as having left this phase is 0.49 J/m² lower in r²SCAN+rVV10. Its faces have over 11 μC/cm² of uncancelled charge. Any faces with which it leaves its phase are passed over, so its faces needn't be those that it has at other thicknesses.", "r²SCAN+rVV10": 1.97, "one-shot HSE06": 3.15}, {"member": "1 × (F⁻ added on the polarisation's positive face and O replaced by F on its negative one)", "note": "The bare film that its change counts from is only metastable, 0.49 J/m² over one that has left the phase, in r²SCAN+rVV10.", "r²SCAN+rVV10": 3.81, "one-shot HSE06": 5.01}, {"member": "1 × (OH⁻ added on the polarisation's positive face and H⁺ added on its negative one)", "note": "The bare film that its change counts from is only metastable, 0.49 J/m² over one that has left the phase, in r²SCAN+rVV10.", "r²SCAN+rVV10": 3.69, "one-shot HSE06": 4.88}], "agreement": {"margin": 0.05, "one-shot HSE06 against r²SCAN+rVV10": {"on_each_member's_sign": {"agree": 3, "disagree": 0}, "on_each_pair's_order": {"agree": 3, "disagree": 0}, "mean_difference": 1.19, "mean_absolute_difference_as_percent_of_the_mean_size": 37.7, "mean_absolute_difference_in_changes_between_members_as_percent_of_their_mean_size": 1.1}}}, {"quantity": "the crystal's ionisation energy through the film's faces, as their mean, in eV", "methods_and_checks": [{"for": ["nothing"], "about": "Single points, in VASP unless another code is named, on r²SCAN+rVV10 structures that the learned potential PET-MAD searched, at 0 K with static nuclei. One-shot HSE06 is HSE06's energy and levels on r²SCAN+rVV10's orbitals, without self-consistency. The crystals' ionisation energies in HSE06, one-shot or self-consistent, against 9 from photoemission on oxides and GaN: 7% off on average (our mark is 10%), and 3 are too large in size; the changes between them are 71% off (mark 50%), and 24 of 27 go the right way. This missed our marks. A search with twice the effort, from another seed, found a lower form, by over 0.02 J/m², in 0 of 40 bare films that keep their phase. The largest gain was 0.00 J/m², or 0% of their mean surface energy. The records give the forms so found, but a film with no such start may have missed as much. One-shot gaps are wider than self-consistent ones by 10% in TiO2, 32% in CeO2, and within 5% of them in our other compounds that had both."}, {"for": ["1 × (F⁻ added on the polarisation's positive face and O replaced by F on its negative one)"], "about": "Single points, in VASP unless another code is named, on r²SCAN+rVV10 structures that the learned potential PET-MAD searched, at 0 K with static nuclei. One-shot HSE06 is HSE06's energy and levels on r²SCAN+rVV10's orbitals, without self-consistency. The crystals' ionisation energies in HSE06, one-shot or self-consistent, against 9 from photoemission on oxides and GaN: 7% off on average (our mark is 10%), and 3 are too large in size; the changes between them are 71% off (mark 50%), and 24 of 27 go the right way. This missed our marks. A search with twice the effort, from another seed, found a lower form, by over 0.02 J/m², in 3 of 34 films with an ending or moved ions that keep their phase. The largest gain was 0.09 J/m², or 8% of their mean surface energy. The records give the forms so found, but a film with no such start may have missed as much. One-shot gaps are wider than self-consistent ones by 10% in TiO2, 32% in CeO2, and within 5% of them in our other compounds that had both."}, {"for": ["1 × (OH⁻ added on the polarisation's positive face and H⁺ added on its negative one)"], "about": "Single points, in VASP unless another code is named, on r²SCAN+rVV10 structures that the learned potential PET-MAD searched, at 0 K with static nuclei. One-shot HSE06 is HSE06's energy and levels on r²SCAN+rVV10's orbitals, without self-consistency. The crystals' ionisation energies in HSE06, one-shot or self-consistent, against 9 from photoemission on oxides and GaN: 7% off on average (our mark is 10%), and 3 are too large in size; the changes between them are 71% off (mark 50%), and 24 of 27 go the right way. This missed our marks. A search with twice the effort, from another seed, found a lower form, by over 0.02 J/m², in 3 of 34 films with an ending or moved ions that keep their phase. The largest gain was 0.09 J/m², or 8% of their mean surface energy. The records give the forms so found, but a film with no such start may have missed as much. With hydrogen on the faces, the levels depend on which of several nearly tied arrangements is lowest. In 33 of our first 94 watered films with several forms, those within 0.1 eV of each other differed by over 0.5 eV in the vacuum's step, and by up to 1.9 eV, or 30% of an ionisation energy. One-shot gaps are wider than self-consistent ones by 10% in TiO2, 32% in CeO2, and within 5% of them in our other compounds that had both."}], "members": [{"member": "nothing", "note": "A film that we count as having left this phase is 0.49 J/m² lower in r²SCAN+rVV10. Its faces have over 11 μC/cm² of uncancelled charge. Any faces with which it leaves its phase are passed over, so its faces needn't be those that it has at other thicknesses."}, {"member": "1 × (F⁻ added on the polarisation's positive face and O replaced by F on its negative one)", "note": "The bare film that its change counts from is only metastable, 0.49 J/m² over one that has left the phase, in r²SCAN+rVV10.", "r²SCAN+rVV10": 7.5, "one-shot HSE06": 8.25}, {"member": "1 × (OH⁻ added on the polarisation's positive face and H⁺ added on its negative one)", "note": "The bare film that its change counts from is only metastable, 0.49 J/m² over one that has left the phase, in r²SCAN+rVV10.", "r²SCAN+rVV10": 6.67, "one-shot HSE06": 7.42}], "agreement": {"margin": 0.05, "one-shot HSE06 against r²SCAN+rVV10": {"on_each_member's_sign": {"agree": 2, "disagree": 0}, "on_each_pair's_order": {"agree": 1, "disagree": 0}, "mean_difference": 0.75, "mean_absolute_difference_as_percent_of_the_mean_size": 10.6, "mean_absolute_difference_in_changes_between_members_as_percent_of_their_mean_size": 0.0}}}, {"quantity": "the mean surface stress, in N/m", "methods_and_checks": [{"for": ["nothing"], "about": "Single points, in VASP unless another code is named, on r²SCAN+rVV10 structures that the learned potential PET-MAD searched, at 0 K with static nuclei. One-shot HSE06 is HSE06's energy and levels on r²SCAN+rVV10's orbitals, without self-consistency. It hasn't been checked against measurements. A search with twice the effort, from another seed, found a lower form, by over 0.02 J/m², in 0 of 40 bare films that keep their phase. The largest gain was 0.00 J/m², or 0% of their mean surface energy. The records give the forms so found, but a film with no such start may have missed as much."}, {"for": ["1 × (F⁻ added on the polarisation's positive face and O replaced by F on its negative one)", "1 × (OH⁻ added on the polarisation's positive face and H⁺ added on its negative one)"], "about": "Single points, in VASP unless another code is named, on r²SCAN+rVV10 structures that the learned potential PET-MAD searched, at 0 K with static nuclei. One-shot HSE06 is HSE06's energy and levels on r²SCAN+rVV10's orbitals, without self-consistency. It hasn't been checked against measurements. A search with twice the effort, from another seed, found a lower form, by over 0.02 J/m², in 3 of 34 films with an ending or moved ions that keep their phase. The largest gain was 0.09 J/m², or 8% of their mean surface energy. The records give the forms so found, but a film with no such start may have missed as much."}], "members": [{"member": "nothing", "note": "A film that we count as having left this phase is 0.49 J/m² lower in r²SCAN+rVV10. Its faces have over 11 μC/cm² of uncancelled charge. Any faces with which it leaves its phase are passed over, so its faces needn't be those that it has at other thicknesses."}, {"member": "1 × (F⁻ added on the polarisation's positive face and O replaced by F on its negative one)", "note": "The bare film that its change counts from is only metastable, 0.49 J/m² over one that has left the phase, in r²SCAN+rVV10.", "r²SCAN+rVV10": 1.8}, {"member": "1 × (OH⁻ added on the polarisation's positive face and H⁺ added on its negative one)", "note": "The bare film that its change counts from is only metastable, 0.49 J/m² over one that has left the phase, in r²SCAN+rVV10.", "r²SCAN+rVV10": 1.89}]}, {"quantity": "the vacuum's level beside the polarisation's negative face, over that beside its positive one, in eV", "methods_and_checks": [{"for": ["nothing"], "about": "Single points, in VASP unless another code is named, on r²SCAN+rVV10 structures that the learned potential PET-MAD searched, at 0 K with static nuclei. One-shot HSE06 is HSE06's energy and levels on r²SCAN+rVV10's orbitals, without self-consistency. It hasn't been checked against measurements. A search with twice the effort, from another seed, found a lower form, by over 0.02 J/m², in 0 of 40 bare films that keep their phase. The largest gain was 0.00 J/m², or 0% of their mean surface energy. The records give the forms so found, but a film with no such start may have missed as much."}, {"for": ["1 × (F⁻ added on the polarisation's positive face and O replaced by F on its negative one)"], "about": "Single points, in VASP unless another code is named, on r²SCAN+rVV10 structures that the learned potential PET-MAD searched, at 0 K with static nuclei. One-shot HSE06 is HSE06's energy and levels on r²SCAN+rVV10's orbitals, without self-consistency. It hasn't been checked against measurements. A search with twice the effort, from another seed, found a lower form, by over 0.02 J/m², in 3 of 34 films with an ending or moved ions that keep their phase. The largest gain was 0.09 J/m², or 8% of their mean surface energy. The records give the forms so found, but a film with no such start may have missed as much."}, {"for": ["1 × (OH⁻ added on the polarisation's positive face and H⁺ added on its negative one)"], "about": "Single points, in VASP unless another code is named, on r²SCAN+rVV10 structures that the learned potential PET-MAD searched, at 0 K with static nuclei. One-shot HSE06 is HSE06's energy and levels on r²SCAN+rVV10's orbitals, without self-consistency. It hasn't been checked against measurements. A search with twice the effort, from another seed, found a lower form, by over 0.02 J/m², in 3 of 34 films with an ending or moved ions that keep their phase. The largest gain was 0.09 J/m², or 8% of their mean surface energy. The records give the forms so found, but a film with no such start may have missed as much. With hydrogen on the faces, the levels depend on which of several nearly tied arrangements is lowest. In 33 of our first 94 watered films with several forms, those within 0.1 eV of each other differed by over 0.5 eV in the vacuum's step, and by up to 1.9 eV, or 30% of an ionisation energy."}], "members": [{"member": "nothing", "note": "A film that we count as having left this phase is 0.49 J/m² lower in r²SCAN+rVV10. Its faces have over 11 μC/cm² of uncancelled charge. Any faces with which it leaves its phase are passed over, so its faces needn't be those that it has at other thicknesses.", "r²SCAN+rVV10": 2.31, "r²SCAN": 2.3, "PBEsol": 2.06, "LDA": 2.08}, {"member": "1 × (F⁻ added on the polarisation's positive face and O replaced by F on its negative one)", "note": "The bare film that its change counts from is only metastable, 0.49 J/m² over one that has left the phase, in r²SCAN+rVV10.", "r²SCAN+rVV10": -2.08, "r²SCAN": -2.09, "PBEsol": -1.92, "LDA": -1.91}, {"member": "1 × (OH⁻ added on the polarisation's positive face and H⁺ added on its negative one)", "note": "The bare film that its change counts from is only metastable, 0.49 J/m² over one that has left the phase, in r²SCAN+rVV10.", "r²SCAN+rVV10": -1.25, "r²SCAN": -1.26, "PBEsol": -1.08, "LDA": -1.04}], "agreement": {"margin": 0.05, "all methods": {"on_each_member's_sign": {"agree": 3, "disagree": 0}, "on_each_pair's_order": {"agree": 3, "disagree": 0}}, "r²SCAN against r²SCAN+rVV10": {"on_each_member's_sign": {"agree": 3, "disagree": 0}, "on_each_pair's_order": {"agree": 3, "disagree": 0}, "mean_difference": -0.01, "mean_absolute_difference_as_percent_of_the_mean_size": 0.5, "mean_absolute_difference_in_changes_between_members_as_percent_of_their_mean_size": 0.0}, "PBEsol against r²SCAN+rVV10": {"on_each_member's_sign": {"agree": 3, "disagree": 0}, "on_each_pair's_order": {"agree": 3, "disagree": 0}, "mean_difference": 0.0267, "mean_absolute_difference_as_percent_of_the_mean_size": 10.3, "mean_absolute_difference_in_changes_between_members_as_percent_of_their_mean_size": 9.6}, "LDA against r²SCAN+rVV10": {"on_each_member's_sign": {"agree": 3, "disagree": 0}, "on_each_pair's_order": {"agree": 3, "disagree": 0}, "mean_difference": 0.05, "mean_absolute_difference_as_percent_of_the_mean_size": 10.8, "mean_absolute_difference_in_changes_between_members_as_percent_of_their_mean_size": 10.0}}}, {"quantity": "the polar shift in the film's middle, as a percentage of the crystal's", "methods_and_checks": [{"for": ["nothing"], "about": "Single points, in VASP unless another code is named, on r²SCAN+rVV10 structures that the learned potential PET-MAD searched, at 0 K with static nuclei. One-shot HSE06 is HSE06's energy and levels on r²SCAN+rVV10's orbitals, without self-consistency. It hasn't been checked against measurements. A search with twice the effort, from another seed, found a lower form, by over 0.02 J/m², in 0 of 40 bare films that keep their phase. The largest gain was 0.00 J/m², or 0% of their mean surface energy. The records give the forms so found, but a film with no such start may have missed as much."}, {"for": ["1 × (F⁻ added on the polarisation's positive face and O replaced by F on its negative one)"], "about": "Single points, in VASP unless another code is named, on r²SCAN+rVV10 structures that the learned potential PET-MAD searched, at 0 K with static nuclei. One-shot HSE06 is HSE06's energy and levels on r²SCAN+rVV10's orbitals, without self-consistency. It hasn't been checked against measurements. A search with twice the effort, from another seed, found a lower form, by over 0.02 J/m², in 3 of 34 films with an ending or moved ions that keep their phase. The largest gain was 0.09 J/m², or 8% of their mean surface energy. The records give the forms so found, but a film with no such start may have missed as much."}, {"for": ["1 × (OH⁻ added on the polarisation's positive face and H⁺ added on its negative one)"], "about": "Single points, in VASP unless another code is named, on r²SCAN+rVV10 structures that the learned potential PET-MAD searched, at 0 K with static nuclei. One-shot HSE06 is HSE06's energy and levels on r²SCAN+rVV10's orbitals, without self-consistency. It hasn't been checked against measurements. A search with twice the effort, from another seed, found a lower form, by over 0.02 J/m², in 3 of 34 films with an ending or moved ions that keep their phase. The largest gain was 0.09 J/m², or 8% of their mean surface energy. The records give the forms so found, but a film with no such start may have missed as much. With hydrogen on the faces, the levels depend on which of several nearly tied arrangements is lowest. In 33 of our first 94 watered films with several forms, those within 0.1 eV of each other differed by over 0.5 eV in the vacuum's step, and by up to 1.9 eV, or 30% of an ionisation energy."}], "members": [{"member": "nothing", "note": "A film that we count as having left this phase is 0.49 J/m² lower in r²SCAN+rVV10. Its faces have over 11 μC/cm² of uncancelled charge. Any faces with which it leaves its phase are passed over, so its faces needn't be those that it has at other thicknesses.", "r²SCAN+rVV10": 63.0}, {"member": "1 × (F⁻ added on the polarisation's positive face and O replaced by F on its negative one)", "note": "The bare film that its change counts from is only metastable, 0.49 J/m² over one that has left the phase, in r²SCAN+rVV10.", "r²SCAN+rVV10": 103.0}, {"member": "1 × (OH⁻ added on the polarisation's positive face and H⁺ added on its negative one)", "note": "The bare film that its change counts from is only metastable, 0.49 J/m² over one that has left the phase, in r²SCAN+rVV10.", "r²SCAN+rVV10": 103.0}]}]}